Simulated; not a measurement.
{"step": "CH2CH2I* → CH2ICH* + H*", "face": "Ru(0001)", "about": "Part of a network of reactions for the thermal atomic layer deposition of Ru on itself. The slab was cut from the crystal at rev-vdW-DF2's lattice (a = 2.711, c = 4.276 Å), and is 6.4 Å thick, with its lowest 50% of atoms held. In rev-vdW-DF2's tests of this slab with Cl, CO and an adatom, a finer k-mesh than the energies' moved an energy of adsorption by up to 0.01 eV (0.5%), a wider cell (where the site was the same) by 0.01 eV (0.6%), and more held layers by 0.07 eV (3.3%), where the percentages are of those energies' mean size.", "method": "Plane-wave PAW DFT in our DFT code. rev-vdW-DF2 made the structures and vibrations, from starts that learned potentials proposed, and r²SCAN+rVV10, optB88-vdW and RPBE are single points on those structures. optB88-vdW is close kin to rev-vdW-DF2, so their agreement shows little, and RPBE has no dispersion, so it binds large fragments too weakly. A star marks what is adsorbed. Each fragment is alone in its cell on a clean face, where a film that grows is crowded and rough. Energies are electronic, with no zero-point energy unless they say so. The slab is Ru64, with its lowest 32 atoms held, in a cell of 1.02 nm² by 25 Å, with a dipole correction. Its k-mesh is 2×2 shifted for structures and 3×3 shifted for energies, which are extrapolated from a Gaussian smearing of 0.2 eV. Each energy had a search for lower electronic states. rev-vdW-DF2's also tested for a magnet, and the other methods have spin only where it found one. Wavenumbers are with the slab held still, so by the reduced mass the stretch of a bond to one of its atoms is too low, by up to about half where that atom is much the lighter. Reactants and products are each at their lowest found, and apart, from runs that aren't among those timed here. Atoms count as bonded within 1.22 times the sum of their covalent radii plus 0.1 Å, and hollows of different stacking aren't told apart.", "search": "The learned potential PET-MAD began 36 scans and 80 guesses with the bonds half made, and refined the lowest, which it also tried at 24 other places. Another learned potential climbed from 32 copies of the lowest tops. DFT tried 5 of the lowest paths, and a lower one may exist. Moves between sites and conformers are taken to be faster than the step. One calculator jumped between all these structures, which is the likely cause of any warning on its trajectory's energy.", "known_errors": ["Against 15 barriers of small molecules on Ru, Rh, Ir and NiAl, derived from measurements (three are those of functionals that match molecular beams, one of them RPBE), the mean absolute error was 0.41 eV (46% of the mean size) in rev-vdW-DF2, 0.50 (55%) in r²SCAN+rVV10, 0.35 (39%) in optB88-vdW and 0.16 (18%) in RPBE. On average rev-vdW-DF2 put the 7 from the gas 0.56 eV (77%) too low, the 5 splittings on the surface 0.29 eV (31%) too low and the 3 recombinations 0.28 eV (22%) too high. In rev-vdW-DF2, 29 differences between them of over 0.2 eV (0.87 on average) were 58% off, and 86% had the right sign. So rev-vdW-DF2 missed our pass mark (0.2 eV and 25%, with differences under 50% off and 85% right in sign). RPBE met it. Trends between faces are barely tested. No measured case had a halogen, a precursor or a large ligand, or was on Mo or a silicide.", "A random 162 steps were searched again on PET-MAD alone, about three times as hard and from another seed. In rev-vdW-DF2 its top was over 0.1 eV lower (about 14% of a typical barrier) in 24, and that much higher in 11. Only 10 of the lower ones were converged saddles that lead to the products, and those were at most 0.5 eV lower.", "As a test of the program alone, VASP made r²SCAN+rVV10 single points on the same structures for 1099 steps of smaller fragments without spin. Its barriers differed from our DFT code's by a mean 0.004 eV (0.6% of their mean size), and by at most 0.03."], "outcome": "On the lowest proposed path DFT couldn't converge this step's saddle, so the barrier is only an estimate, which may be too high or too low. The top is no stationary point: DFT relaxed it with its reacting coordinates held where PET-MAD's path was highest, and with springs on any other bond within the adsorbate that was about to part. ", "in_rev-vdW-DF2": {"apart": {"CH2ICH*": "C to 3 Ru; H to 1 Ru; I to 1 Ru", "H*": "H to 3 Ru"}, "at_the_top": {"bonds_to_the_slab_Å": {"C1–Ru(s)": [2.24], "H3–Ru(s)": [1.9], "I7–Ru(s)": [2.69, 2.75, 2.83]}, "own_bonds_Å": {"C1–H2": 1.09, "C1–H3": 1.25, "C1–C4": 1.39, "C4–H5": 1.09, "C4–H6": 1.09, "C4–I7": 2.54}, "bader_charge_e": -0.18, "bader_charges_e": {"C1": -0.21, "H2": 0.04, "H3": 0.04, "C4": -0.08, "H5": 0.04, "H6": 0.04, "I7": -0.06}, "work_function_eV": {"clean": 5.3, "with_it": 4.48}, "d_band_centre_of_the_bonded_atoms_when_clean_eV": -1.46, "largest_move_of_a_slab_atom_Å": 0.11, "wavenumbers_cm-1": "57i 42 62 120 154 161 291 328 552 857 881 891 1040 1140 1210 1303 1436 1714 2996 3033 3091", "structure_Å": "C1 0.00 0.00 2.26; H2 -0.97 -0.38 2.59; H3 -0.02 1.19 1.91; C4 1.13 -0.35 3.00; H5 2.03 0.26 2.90; H6 0.99 -0.86 3.95; I7 2.49 -2.36 2.24; Ru(s) -0.10 0.60 0.11; Ru(s) 2.60 -4.10 0.02; Ru(s) 1.21 -1.74 -0.04; Ru(s) 3.96 -1.71 0.02"}}, "notes": ["CH2CH2I* has no energy, as it relaxed to C2H4* + I*.", "Another path has a saddle in rev-vdW-DF2, at +0.97 eV from this top."], "run_times": ["a search for a fragment's poses with the learned potential PET-MAD (71 atoms): 662 s on 16 vCPUs (AMD EPYC).", "a search for a step's saddles with the learned potential PET-MAD (71 atoms): 2,462 s on 16 vCPUs (Intel Xeon).", "rev-vdW-DF2 search for a saddle and its ends in our DFT code, with the learned potential PET-MAD choosing the steps, 2 runs (71 atoms): 1,908 to 2,103 s each on 16 vCPUs (AMD EPYC, Intel Xeon).", "rev-vdW-DF2 relaxation of a slab in our DFT code (64 atoms): 29 s on 16 vCPUs (AMD EPYC).", "rev-vdW-DF2 single point on a slab in our DFT code, with a search for lower electronic states, 3 runs (64 to 71 atoms): 18 to 410 s each on 16 vCPUs (AMD EPYC, Intel Xeon).", "r²SCAN+rVV10 single point on a slab in our DFT code, with a search for lower electronic states, 2 runs (64 to 71 atoms): 115 to 159 s each on 16 vCPUs (AMD EPYC).", "optB88-vdW single point on a slab in our DFT code, with a search for lower electronic states, 2 runs (64 to 71 atoms): 35 to 52 s each on 16 vCPUs (AMD EPYC).", "RPBE single point on a slab in our DFT code, with a search for lower electronic states, 2 runs (64 to 71 atoms): 31 to 75 s each on 16 vCPUs (AMD EPYC, Intel Xeon).", "searches for saddles and their ends with a learned potential, and not DFT (71 atoms): 8 s on one shared H100.", "rev-vdW-DF2 force constants of an adsorbate by finite differences in our DFT code, 2 runs (71 atoms): 484 to 689 s each on 16 vCPUs (AMD EPYC, Intel Xeon)."]}